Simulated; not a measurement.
{"series": "P on Se in 2H-WSe₂", "what_changes": "the dopant's concentration, and with it the shape of its ordered array", "about": "These values are gathered from the members' own records, and the series may have further members that aren't given here. A pair of members is compared in the methods that have both. The methods disagree on it if two put it in opposite orders, each by more than any stated margin, and it's otherwise too close to tell if one is within that margin. Signs are counted likewise. A percentage is null where the mean size is within the margin. Agreement between methods doesn't show that they're right.", "quantities": [{"quantity": "free electrons for each dopant, with holes negative", "methods_and_checks": ["Plane-wave PAW calculations in VASP 6.6.1 (our patched build) of ordered supercells with the undoped lattice, on r²SCAN's structures (with rVV10 in a layered host), with no spin–orbit coupling. Our own script unfolds their bands onto the host's."], "members": [{"member": "1% of the Se sites (3.2×10²⁰ cm⁻³)", "note": "In r²SCAN, TASK and LAK it mixes so much with the band that its mass is rough.", "r²SCAN": -1.0, "TASK": -1.0, "LAK": -1.0}, {"member": "1.56% of the Se sites (5.0×10²⁰ cm⁻³)", "r²SCAN": -1.0, "TASK": -1.0, "LAK": -1.0}, {"member": "2.08% of the Se sites (6.7×10²⁰ cm⁻³)", "HSE06": -1.0, "r²SCAN": -1.0, "TASK": -1.0, "LAK": -1.0}, {"member": "6.25% of the Se sites (2.0×10²¹ cm⁻³)", "HSE06": -1.0, "r²SCAN": -1.0, "TASK": -1.0, "LAK": -1.0}], "agreement": {"margin": 0.15, "all methods": {"on_each_member's_sign": {"agree": 4, "disagree": 0}, "on_each_pair's_order": {"agree": 0, "disagree": 0, "too_close_to_tell": 6}}, "TASK against r²SCAN": {"on_each_member's_sign": {"agree": 4, "disagree": 0}, "on_each_pair's_order": {"agree": 0, "disagree": 0, "too_close_to_tell": 6}, "mean_difference": 0.0, "mean_absolute_difference_as_percent_of_the_mean_size": 0.0, "mean_absolute_difference_in_changes_between_members_as_percent_of_their_mean_size": null}, "LAK against r²SCAN": {"on_each_member's_sign": {"agree": 4, "disagree": 0}, "on_each_pair's_order": {"agree": 0, "disagree": 0, "too_close_to_tell": 6}, "mean_difference": 0.0, "mean_absolute_difference_as_percent_of_the_mean_size": 0.0, "mean_absolute_difference_in_changes_between_members_as_percent_of_their_mean_size": null}, "HSE06 against r²SCAN": {"on_each_member's_sign": {"agree": 2, "disagree": 0}, "on_each_pair's_order": {"agree": 0, "disagree": 0, "too_close_to_tell": 1}, "mean_difference": 0.0, "mean_absolute_difference_as_percent_of_the_mean_size": 0.0, "mean_absolute_difference_in_changes_between_members_as_percent_of_their_mean_size": null}}}, {"quantity": "the change in the gap between the host's band edges, at the undoped lattice, in eV", "methods_and_checks": ["Plane-wave PAW calculations in VASP 6.6.1 (our patched build) of ordered supercells with the undoped lattice, on r²SCAN's structures (with rVV10 in a layered host), with no spin–orbit coupling. Our own script unfolds their bands onto the host's. None of these functionals has the carriers' dynamical screening, which narrows a real doped crystal's gap, and only the hybrid has part of their exchange. The gap's narrowing by carriers missed our check: for Si in β-Ga₂O₃ and Zn in GaAs, HSE06 gave only about 12% of that inferred from measurements, and the meta-GGAs about 5%. For 11 isovalent dopants in tetrahedral hosts and In₂O₃, HSE06's change of gap, with the lattice free, always had the measured sign, and a median error of 0.02 eV, or 18% (15 to 34% in the meta-GGAs). It missed our check on the differences between one host's dopants. The array's shape matters. For 147 dopants in two shapes of cell, scaled to one concentration, r²SCAN's change of gap differed by a median of 0.012 eV (28% of it), and for one in ten by over 0.04 eV, or more than its own size. The edges are the host's own, at Γ and at 0.54 of the way from Γ to K, and each is the mean of any states that the dopant splits, at one k-point of the cell. Its own states, a split-off one or another valley may lie further into the gap."], "members": [{"member": "1% of the Se sites (3.2×10²⁰ cm⁻³)", "note": "In r²SCAN, TASK and LAK it mixes so much with the band that its mass is rough.", "r²SCAN": -0.048, "TASK": -0.057, "LAK": -0.05}, {"member": "1.56% of the Se sites (5.0×10²⁰ cm⁻³)", "r²SCAN": -0.059, "TASK": -0.071, "LAK": -0.063}, {"member": "2.08% of the Se sites (6.7×10²⁰ cm⁻³)", "HSE06": -0.138, "r²SCAN": -0.084, "TASK": -0.099, "LAK": -0.087}, {"member": "6.25% of the Se sites (2.0×10²¹ cm⁻³)", "HSE06": -0.395, "r²SCAN": -0.271, "TASK": -0.312, "LAK": -0.276}], "agreement": {"margin": 0.01, "all methods": {"on_each_member's_sign": {"agree": 4, "disagree": 0}, "on_each_pair's_order": {"agree": 6, "disagree": 0}}, "TASK against r²SCAN": {"on_each_member's_sign": {"agree": 4, "disagree": 0}, "on_each_pair's_order": {"agree": 6, "disagree": 0}, "mean_difference": -0.0192, "mean_absolute_difference_as_percent_of_the_mean_size": 16.7, "mean_absolute_difference_in_changes_between_members_as_percent_of_their_mean_size": 14.3}, "LAK against r²SCAN": {"on_each_member's_sign": {"agree": 4, "disagree": 0}, "on_each_pair's_order": {"agree": 6, "disagree": 0}, "mean_difference": -0.0035, "mean_absolute_difference_as_percent_of_the_mean_size": 3.0, "mean_absolute_difference_in_changes_between_members_as_percent_of_their_mean_size": 1.4}, "HSE06 against r²SCAN": {"on_each_member's_sign": {"agree": 2, "disagree": 0}, "on_each_pair's_order": {"agree": 1, "disagree": 0}, "mean_difference": -0.089, "mean_absolute_difference_as_percent_of_the_mean_size": 50.1, "mean_absolute_difference_in_changes_between_members_as_percent_of_their_mean_size": 37.4}}}, {"quantity": "the Fermi level's depth into the valence band, in eV", "methods_and_checks": ["Plane-wave PAW calculations in VASP 6.6.1 (our patched build) of ordered supercells with the undoped lattice, on r²SCAN's structures (with rVV10 in a layered host), with no spin–orbit coupling. Our own script unfolds their bands onto the host's. The rise of the absorption edge, or of the Fermi level over the valence edge, missed our check: for 10 donors in oxides and GaN, HSE06's was always above the measured one, by a median of 0.24 eV, or 82%, and the meta-GGAs' by 0.23 to 0.29 eV. It had the right order in 39 of the 41 pairs of one lab's samples that differ by over 0.05 eV. Between two shapes of cell, for 120 donors and acceptors in r²SCAN, the dopant's effect on the Fermi level differed by a median of 0.006 eV (2% of its depth), and for one in ten by over 0.04 eV (9%). Its effect on the mass differed by under 4% of the mass for nine in ten. "], "members": [{"member": "1% of the Se sites (3.2×10²⁰ cm⁻³)", "note": "In r²SCAN, TASK and LAK it mixes so much with the band that its mass is rough.", "r²SCAN": 0.158, "TASK": 0.163, "LAK": 0.167}, {"member": "1.56% of the Se sites (5.0×10²⁰ cm⁻³)", "r²SCAN": 0.232, "TASK": 0.237, "LAK": 0.241}, {"member": "2.08% of the Se sites (6.7×10²⁰ cm⁻³)", "HSE06": 0.308, "r²SCAN": 0.286, "TASK": 0.292, "LAK": 0.296}], "agreement": {"margin": 0.03, "all methods": {"on_each_member's_sign": {"agree": 3, "disagree": 0}, "on_each_pair's_order": {"agree": 3, "disagree": 0}}, "TASK against r²SCAN": {"on_each_member's_sign": {"agree": 3, "disagree": 0}, "on_each_pair's_order": {"agree": 3, "disagree": 0}, "mean_difference": 0.00533, "mean_absolute_difference_as_percent_of_the_mean_size": 2.4, "mean_absolute_difference_in_changes_between_members_as_percent_of_their_mean_size": 0.8}, "LAK against r²SCAN": {"on_each_member's_sign": {"agree": 3, "disagree": 0}, "on_each_pair's_order": {"agree": 3, "disagree": 0}, "mean_difference": 0.00933, "mean_absolute_difference_as_percent_of_the_mean_size": 4.1, "mean_absolute_difference_in_changes_between_members_as_percent_of_their_mean_size": 0.8}}}, {"quantity": "the holes' optical mass, in free electron masses", "methods_and_checks": ["Plane-wave PAW calculations in VASP 6.6.1 (our patched build) of ordered supercells with the undoped lattice, on r²SCAN's structures (with rVV10 in a layered host), with no spin–orbit coupling. Our own script unfolds their bands onto the host's. The masses missed our check against measured plasma energies: for 10 pairs of host and dopant, HSE06's median error was 32%, and the meta-GGAs' 19 to 34%. In HSE06, Mo in In₂O₃ got no mass, and counts as a miss. P in Ge was within 1%, Sn in In₂O₃ about 10% too light, C in GaAs 45% too heavy, and Nb in SrTiO₃ 65% too light. Two labs' masses for Al in ZnO themselves differ by a factor of 1.8. Between two shapes of cell, for 120 donors and acceptors in r²SCAN, the dopant's effect on the Fermi level differed by a median of 0.006 eV (2% of its depth), and for one in ten by over 0.04 eV (9%). Its effect on the mass differed by under 4% of the mass for nine in ten."], "members": [{"member": "1% of the Se sites (3.2×10²⁰ cm⁻³)", "note": "In r²SCAN, TASK and LAK it mixes so much with the band that its mass is rough.", "r²SCAN": 0.955, "TASK": 0.906, "LAK": 0.912}, {"member": "1.56% of the Se sites (5.0×10²⁰ cm⁻³)", "r²SCAN": 0.946, "TASK": 0.884, "LAK": 0.87}, {"member": "2.08% of the Se sites (6.7×10²⁰ cm⁻³)", "HSE06": 0.775, "r²SCAN": 0.879, "TASK": 0.833, "LAK": 0.841}], "agreement": {"margin": 0.07, "all methods": {"on_each_member's_sign": {"agree": 3, "disagree": 0}, "on_each_pair's_order": {"agree": 1, "disagree": 0, "too_close_to_tell": 2}}, "TASK against r²SCAN": {"on_each_member's_sign": {"agree": 3, "disagree": 0}, "on_each_pair's_order": {"agree": 1, "disagree": 0, "too_close_to_tell": 2}, "mean_difference": -0.0523, "mean_absolute_difference_as_percent_of_the_mean_size": 5.6, "mean_absolute_difference_in_changes_between_members_as_percent_of_their_mean_size": null}, "LAK against r²SCAN": {"on_each_member's_sign": {"agree": 3, "disagree": 0}, "on_each_pair's_order": {"agree": 1, "disagree": 0, "too_close_to_tell": 2}, "mean_difference": -0.0523, "mean_absolute_difference_as_percent_of_the_mean_size": 5.6, "mean_absolute_difference_in_changes_between_members_as_percent_of_their_mean_size": null}}}, {"quantity": "the holes' optical mass over that of the undoped host's rigid bands with as many, less one, in %", "methods_and_checks": ["Plane-wave PAW calculations in VASP 6.6.1 (our patched build) of ordered supercells with the undoped lattice, on r²SCAN's structures (with rVV10 in a layered host), with no spin–orbit coupling. Our own script unfolds their bands onto the host's. Between two shapes of cell, for 120 donors and acceptors in r²SCAN, the dopant's effect on the Fermi level differed by a median of 0.006 eV (2% of its depth), and for one in ten by over 0.04 eV (9%). Its effect on the mass differed by under 4% of the mass for nine in ten."], "members": [{"member": "1% of the Se sites (3.2×10²⁰ cm⁻³)", "note": "In r²SCAN, TASK and LAK it mixes so much with the band that its mass is rough.", "r²SCAN": 12.0, "TASK": 11.0, "LAK": 10.0}, {"member": "1.56% of the Se sites (5.0×10²⁰ cm⁻³)", "r²SCAN": 11.0, "TASK": 10.0, "LAK": 8.0}, {"member": "2.08% of the Se sites (6.7×10²⁰ cm⁻³)", "HSE06": 3.0, "r²SCAN": 6.0, "TASK": 6.0, "LAK": 5.0}], "agreement": {"margin": 8.0, "all methods": {"on_each_member's_sign": {"agree": 1, "disagree": 0, "too_close_to_tell": 2}, "on_each_pair's_order": {"agree": 0, "disagree": 0, "too_close_to_tell": 3}}, "TASK against r²SCAN": {"on_each_member's_sign": {"agree": 2, "disagree": 0, "too_close_to_tell": 1}, "on_each_pair's_order": {"agree": 0, "disagree": 0, "too_close_to_tell": 3}, "mean_difference": -0.667, "mean_absolute_difference_as_percent_of_the_mean_size": 6.9, "mean_absolute_difference_in_changes_between_members_as_percent_of_their_mean_size": null}, "LAK against r²SCAN": {"on_each_member's_sign": {"agree": 1, "disagree": 0, "too_close_to_tell": 2}, "on_each_pair's_order": {"agree": 0, "disagree": 0, "too_close_to_tell": 3}, "mean_difference": -2.0, "mean_absolute_difference_as_percent_of_the_mean_size": 20.7, "mean_absolute_difference_in_changes_between_members_as_percent_of_their_mean_size": null}}}, {"quantity": "the change in the gap once the lattice is free, in eV", "methods_and_checks": ["Plane-wave PAW calculations in VASP 6.6.1 (our patched build) of ordered supercells with the undoped lattice, on r²SCAN's structures (with rVV10 in a layered host), with no spin–orbit coupling. Our own script unfolds their bands onto the host's. None of these functionals has the carriers' dynamical screening, which narrows a real doped crystal's gap, and only the hybrid has part of their exchange. The gap's narrowing by carriers missed our check: for Si in β-Ga₂O₃ and Zn in GaAs, HSE06 gave only about 12% of that inferred from measurements, and the meta-GGAs about 5%. For 11 isovalent dopants in tetrahedral hosts and In₂O₃, HSE06's change of gap, with the lattice free, always had the measured sign, and a median error of 0.02 eV, or 18% (15 to 34% in the meta-GGAs). It missed our check on the differences between one host's dopants. The array's shape matters. For 147 dopants in two shapes of cell, scaled to one concentration, r²SCAN's change of gap differed by a median of 0.012 eV (28% of it), and for one in ten by over 0.04 eV, or more than its own size. The edges are the host's own, at Γ and at 0.54 of the way from Γ to K, and each is the mean of any states that the dopant splits, at one k-point of the cell. Its own states, a split-off one or another valley may lie further into the gap. To that is added the undoped host's change of gap, in r²SCAN+rVV10, under the strain that would free the doped cell."], "members": [{"member": "1.56% of the Se sites (5.0×10²⁰ cm⁻³)", "r²SCAN": -0.088, "TASK": -0.1, "LAK": -0.092}, {"member": "2.08% of the Se sites (6.7×10²⁰ cm⁻³)", "HSE06": -0.174, "r²SCAN": -0.12, "TASK": -0.135, "LAK": -0.123}, {"member": "6.25% of the Se sites (2.0×10²¹ cm⁻³)", "HSE06": -0.463, "r²SCAN": -0.339, "TASK": -0.38, "LAK": -0.344}], "agreement": {"margin": 0.01, "all methods": {"on_each_member's_sign": {"agree": 3, "disagree": 0}, "on_each_pair's_order": {"agree": 3, "disagree": 0}}, "TASK against r²SCAN": {"on_each_member's_sign": {"agree": 3, "disagree": 0}, "on_each_pair's_order": {"agree": 3, "disagree": 0}, "mean_difference": -0.0227, "mean_absolute_difference_as_percent_of_the_mean_size": 12.4, "mean_absolute_difference_in_changes_between_members_as_percent_of_their_mean_size": 11.6}, "LAK against r²SCAN": {"on_each_member's_sign": {"agree": 3, "disagree": 0}, "on_each_pair's_order": {"agree": 3, "disagree": 0}, "mean_difference": -0.004, "mean_absolute_difference_as_percent_of_the_mean_size": 2.2, "mean_absolute_difference_in_changes_between_members_as_percent_of_their_mean_size": 0.8}, "HSE06 against r²SCAN": {"on_each_member's_sign": {"agree": 2, "disagree": 0}, "on_each_pair's_order": {"agree": 1, "disagree": 0}, "mean_difference": -0.089, "mean_absolute_difference_as_percent_of_the_mean_size": 38.8, "mean_absolute_difference_in_changes_between_members_as_percent_of_their_mean_size": 32.0}}}, {"quantity": "the lattice's mean linear strain over the dopants' density, in Å³", "methods_and_checks": ["r²SCAN+rVV10 in VASP 6.6.1 (our patched build): the stress of an ordered supercell, relaxed at the undoped lattice, over the host's stiffness. Against measured lattices, for 17 dopants in Si, Ge, diamond, GaAs, GaSb and two oxides, the median error in the strain over the dopants' density was 0.25 Å³, or 9%, with every sign right, which passed our check. In those oxides, Nb's in SrTiO₃ was 1% too large, and Sn's in In₂O₃ 37% too small. It has no layered host. "], "members": [{"member": "1.56% of the Se sites (5.0×10²⁰ cm⁻³)", "r²SCAN+rVV10": -2.84}, {"member": "2.08% of the Se sites (6.7×10²⁰ cm⁻³)", "r²SCAN+rVV10": -2.67}, {"member": "6.25% of the Se sites (2.0×10²¹ cm⁻³)", "r²SCAN+rVV10": -1.8}]}, {"quantity": "the strain across c over the dopants' density, in Å³", "methods_and_checks": ["r²SCAN+rVV10 in VASP 6.6.1 (our patched build): the stress of an ordered supercell, relaxed at the undoped lattice, over the host's stiffness. Against measured lattices, for 17 dopants in Si, Ge, diamond, GaAs, GaSb and two oxides, the median error in the strain over the dopants' density was 0.25 Å³, or 9%, with every sign right, which passed our check. In those oxides, Nb's in SrTiO₃ was 1% too large, and Sn's in In₂O₃ 37% too small. It has no layered host. "], "members": [{"member": "1.56% of the Se sites (5.0×10²⁰ cm⁻³)", "r²SCAN+rVV10": 1.59}, {"member": "2.08% of the Se sites (6.7×10²⁰ cm⁻³)", "r²SCAN+rVV10": 1.44}, {"member": "6.25% of the Se sites (2.0×10²¹ cm⁻³)", "r²SCAN+rVV10": 0.76}]}, {"quantity": "the strain along c over the dopants' density, in Å³", "methods_and_checks": ["r²SCAN+rVV10 in VASP 6.6.1 (our patched build): the stress of an ordered supercell, relaxed at the undoped lattice, over the host's stiffness. Against measured lattices, for 17 dopants in Si, Ge, diamond, GaAs, GaSb and two oxides, the median error in the strain over the dopants' density was 0.25 Å³, or 9%, with every sign right, which passed our check. In those oxides, Nb's in SrTiO₃ was 1% too large, and Sn's in In₂O₃ 37% too small. It has no layered host. "], "members": [{"member": "1.56% of the Se sites (5.0×10²⁰ cm⁻³)", "r²SCAN+rVV10": -11.7}, {"member": "2.08% of the Se sites (6.7×10²⁰ cm⁻³)", "r²SCAN+rVV10": -10.91}, {"member": "6.25% of the Se sites (2.0×10²¹ cm⁻³)", "r²SCAN+rVV10": -6.92}]}]}